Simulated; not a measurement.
{"step": "SiH3CH3* → SiH2CH3* + H*", "covered_by": "PF3*, 7 in the cell, or 4.4 a nm²", "face": "IrSi(011)", "about": "Part of a network of reactions for the thermal atomic layer deposition of IrSi on itself. The slab was cut from the crystal at rev-vdW-DF2's lattice (a = 5.556, b = 3.295, c = 6.265 Å), and is 7.4 Å thick, with its lowest 50% of atoms held and Si outermost. In rev-vdW-DF2 it had the lowest surface energy, by only 1 to 3%, of 38 endings of 9 low-index faces that aren't polar, each in its smallest cell, at chemical potentials midway between those of the film's equilibria with its two neighbouring solids. In rev-vdW-DF2's tests of this slab with Cl, CO and an adatom, a finer k-mesh than the energies' moved an energy of adsorption by up to 0.03 eV (1.6%), and more held layers by 0.07 eV (4.1%), where the percentages are of those energies' mean size.", "method": "Plane-wave PAW DFT in our DFT code. rev-vdW-DF2 made the structures and vibrations, from starts that learned potentials proposed, and r²SCAN+rVV10, optB88-vdW and RPBE are single points on those structures. optB88-vdW is close kin to rev-vdW-DF2, so their agreement shows little. RPBE has no dispersion, so it binds large fragments too weakly, to the slab and to each other. A star marks what is adsorbed. Energies are electronic, with no zero-point energy unless they say so. PET-MAD ran with D3 dispersion. The slab is Ir48Si48, with its lowest 48 atoms held, in a cell of 1.57 nm² by 25 Å, with a dipole correction. Its k-mesh is 2×2 shifted for structures and 2×2 shifted for energies, which are extrapolated from a Gaussian smearing of 0.2 eV. Each energy had a search for lower electronic states. rev-vdW-DF2's also tested for a magnet, and the other methods have spin only where it found one. In a bond or a structure the slab's atoms are marked (s) and the layer's (l), and z is from the slab's highest atom under the layer alone. Atoms count as bonded within 1.22 times the sum of their covalent radii plus 0.1 Å, and hollows of different stacking aren't told apart. Wavenumbers are with the slab held still, so by the reduced mass the stretch of a bond to one of its atoms is too low, by up to about half where that atom is much the lighter. The layer is held still too, so the stretch of a heavy atom's bond to one of its light atoms can be several times too low. The layer's copies are spectators, and whatever the equation names is added to them. Every structure has that same count, which stay whole on the slab but are arranged anew, and its energy is taken against the layer alone, as its own search arranged it, which needn't be the lowest way. What is added can squeeze the spectators into the rest of a small cell, which can cost more than on a wide face at this coverage. Only a metal atom that is added, bare or in a complex, may bond to spectators, and not if one of its ligands is their like. Any other bond to one counts as another species, and so as another step. Whether such a layer would form, or last at a process's temperature, isn't tested here. Each reactant and product is at its lowest found, in a cell of its own with the whole layer. But SiH3CH3* was sought by landing the free molecule, so a lower form may lie behind a barrier. A path may pass through such a form, and the values still count from the given one.", "the_layer_alone_in_rev-vdW-DF2": {"copies_by_their_bonds": {"P to 1 Ir": 7}}, "search": "The learned potential PET-MAD began 18 scans and 40 guesses with the bonds half made, tried tops in 96 further arrangements of the spectators, and refined the lowest. DFT tried 2 of its lowest paths, and a lower one may exist. Moves between sites, of the spectators too, are taken to be faster than the step.", "known_errors": ["Against 15 barriers of small molecules on Ru, Rh, Ir and NiAl, derived from measurements (three are those of functionals that match molecular beams, one of them RPBE), the mean absolute error was 0.41 eV (46% of the mean size) in rev-vdW-DF2, 0.50 (55%) in r²SCAN+rVV10, 0.35 (39%) in optB88-vdW and 0.16 (18%) in RPBE. On average rev-vdW-DF2 put the 7 from the gas 0.56 eV (77%) too low, the 5 splittings on the surface 0.29 eV (31%) too low and the 3 recombinations 0.28 eV (22%) too high. In rev-vdW-DF2, 29 differences between them of over 0.2 eV (0.87 on average) were 58% off, and 86% had the right sign. So rev-vdW-DF2 missed our pass mark (0.2 eV and 25%, with differences under 50% off and 85% right in sign). RPBE met it. Trends between faces are barely tested. No measured case had a halogen, a precursor or a large ligand, or was on Mo or a silicide.", "That check is of clean faces. Among spectators only two values were checked, water's binding among O on Ru and CO's barrier to burning among O on Rh (with 0.44 of a layer, against the measured 0.5), and the mean absolute error was 0.18 eV (20% of the mean size) in rev-vdW-DF2, 0.33 (37%) in r²SCAN+rVV10, 0.18 (21%) in optB88-vdW and 0.27 (30%) in RPBE. These are too few for a pass.", "A lower arrangement may exist. A fragment that is no step's reactant has seldom had such a start.", "Of 161 random states and tops on covered faces, a search twice as long from another seed found one lower by over 0.1 eV for 29 (18%), by 1.12 eV at most, and only a higher one for 25. It found one for 1 of the 2 that had none.", "In 14 random cases with no spin in the narrower cells, VASP's r²SCAN+rVV10 gave the saddles' heights over their two ends within 0.008 eV of this program's on average (1.0% of their mean size), and 0.04 eV at worst."], "outcome": "The top is a saddle that was converged on DFT's forces, with a negative curvature along its mode. DFT relaxations from its two sides gave the structures before and after it. Those could stop at 0.05 eV/Å, so either may be a shelf and no true minimum.", "top_above_the_reactants_eV": {"covered": {"rev-vdW-DF2": 0.18, "r²SCAN+rVV10": 0.06, "optB88-vdW": 0.29, "RPBE": 0.84, "range": "0.78 eV, 228% of their mean size (0.23 eV without RPBE)"}, "clean": {"rev-vdW-DF2": 0.04, "r²SCAN+rVV10": 0.07, "optB88-vdW": 0.04, "RPBE": 0.1}}, "top_above_the_free_molecule_eV": {"covered": {"rev-vdW-DF2": -0.08, "r²SCAN+rVV10": -0.23, "optB88-vdW": -0.1, "RPBE": 0.99, "range": "1.22 eV, 349% of their mean size (0.15 eV without RPBE)", "signs": "differ, but only by RPBE's"}, "clean": {"rev-vdW-DF2": -0.35, "r²SCAN+rVV10": -0.42, "optB88-vdW": -0.37, "RPBE": 0.24}}, "top_above_the_products_eV": {"covered": {"rev-vdW-DF2": 0.82, "r²SCAN+rVV10": 1.05, "optB88-vdW": 0.69, "RPBE": 0.6, "range": "0.45 eV, 57% of their mean size (0.36 eV without RPBE)"}, "clean": {"rev-vdW-DF2": 1.6, "r²SCAN+rVV10": 1.95, "optB88-vdW": 1.35, "RPBE": 1.38}}, "reaction_energy_eV": {"covered": {"rev-vdW-DF2": -0.64, "r²SCAN+rVV10": -0.99, "optB88-vdW": -0.4, "RPBE": 0.24, "range": "1.23 eV, 217% of their mean size (0.59 eV without RPBE)", "signs": "differ, but only by RPBE's"}, "clean": {"rev-vdW-DF2": -1.56, "r²SCAN+rVV10": -1.88, "optB88-vdW": -1.32, "RPBE": -1.27}}, "rise_of_the_top_from_the_clean_face_eV": {"rev-vdW-DF2": 0.26, "r²SCAN+rVV10": 0.19, "optB88-vdW": 0.27, "RPBE": 0.74, "range": "0.55 eV, 151% of their mean size (0.08 eV without RPBE)", "signs": "agree"}, "rates": {"about": "By transition-state theory, at kT/h over the highest in free energy of the top and the two sides, with no tunnelling, diffusion or count of equivalent paths. Where two fragments meet, a constant is per site, and is to be multiplied by both coverages. The adsorbate's atoms vibrate harmonically on a rigid slab, with imaginary modes and those under 50 cm⁻¹ raised to that, which understates the entropy of what is loosely bound. They leave out the layer's own vibrations and the entropy of its arrangements.", "°C": [200, 300, 400], "forward": {"rev-vdW-DF2_zero_point_change_to_the_top_eV": 0.0, "rev-vdW-DF2_prefactor_over_the_top_at_300_°C_per_s": "5.4e+10", "log10_rate_constant_per_s": {"rev-vdW-DF2": [8.9, 9.2, 9.4], "r²SCAN+rVV10": [10.1, 10.2, 10.2], "optB88-vdW": [7.7, 8.2, 8.5], "RPBE": [1.9, 3.4, 4.5], "range": [8.2, 6.8, 5.7], "range_without_RPBE": [2.4, 2.0, 1.7]}}, "backward": {"rev-vdW-DF2_zero_point_change_to_the_top_eV": 0.01, "rev-vdW-DF2_prefactor_over_the_top_at_300_°C_per_s": "1.5e+13", "log10_rate_constant_per_s": {"rev-vdW-DF2": [4.3, 5.9, 7.0], "r²SCAN+rVV10": [1.8, 3.9, 5.3], "optB88-vdW": [5.7, 7.1, 8.0], "RPBE": [6.7, 7.9, 8.7], "range": [4.9, 4.0, 3.4], "range_without_RPBE": [3.9, 3.2, 2.7]}}, "from_the_gas": {"about": "Of an ideal gas that is trapped at every collision, and then either leaves or takes this step, on 15 sites a nm². It assumes a free way to where the path begins, which may be a ready hole in the layer, so the real chance may be orders of magnitude lower.", "collisions_per_site_and_s_at_10_Pa": [12000.0, 11000.0, 10000.0], "log10_chance_per_collision_if_the_way_in_is_free": {"rev-vdW-DF2": [-3.8, -3.8, -3.8], "r²SCAN+rVV10": [-2.2, -2.5, -2.6], "optB88-vdW": [-3.6, -3.7, -3.7], "RPBE": [-15.2, -13.2, -11.8], "range": [13.0, 10.7, 9.2], "range_without_RPBE": [1.6, 1.3, 1.2]}}}, "in_rev-vdW-DF2": {"apart": {"SiH3CH3*": "it lies clear of the slab", "SiH2CH3*": "Si to 1 Ir and 1 Si; H to 1 Si", "H*": "H to 2 Ir"}, "along_the_path": {"before": {"eV_against_the_top_on_the_structures_mesh": -0.13, "parting_Si5–H8_Å": 1.49, "bonded": "H to 1 Si"}, "top": {"eV_against_the_top_on_the_structures_mesh": 0.0, "parting_Si5–H8_Å": 1.59, "bonded": "Si to 1 Ir and 1 Si; H to 1 Si; H to 1 Ir"}, "after": {"eV_against_the_top_on_the_structures_mesh": -0.57, "parting_Si5–H8_Å": 2.6, "bonded": "Si to 1 Ir and 1 Si; H to 1 Si; H to 2 Ir"}}, "at_the_top": {"bonds_to_the_slab_Å": {"Si5–Si(s)": [2.81], "Si5–Ir(s)": [2.98], "H7–Si(s)": [1.89], "H8–Ir(s)": [1.89]}, "own_bonds_Å": {"C1–H2": 1.09, "C1–H3": 1.1, "C1–H4": 1.1, "C1–Si5": 1.86, "Si5–H6": 1.47, "Si5–H7": 1.54, "Si5–H8": 1.59}, "bader_charge_e": 0.14, "bader_charges_e": {"C1": -0.74, "H2": 0.07, "H3": 0.04, "H4": 0.04, "Si5": 2.57, "H6": -0.63, "H7": -0.67, "H8": -0.54}, "work_function_eV": {"the_layer_alone": 5.32, "with_it": 4.95}, "wavenumbers_cm-1": "45i 76 97 159 171 206 478 543 681 702 737 843 881 1011 1098 1230 1393 1402 1514 1826 2278 2950 3023 3079", "to_the_nearest_spectators_Å": ["H2–F(l) 2.43", "H7–F(l) 2.45", "H2–F(l) 2.47"], "structure_Å": "C1 0.00 0.00 3.93; H2 0.36 1.03 3.83; H3 0.82 -0.63 4.30; H4 -0.82 -0.03 4.66; Si5 -0.61 -0.71 2.32; H6 -1.21 -2.05 2.46; H7 -1.84 0.07 1.84; H8 0.57 -0.75 1.25; Ir(s) 0.20 -0.08 -0.48; Si(s) -2.15 -0.28 0.01; F(l) -0.70 2.85 2.62; F(l) -3.24 1.89 2.73; F(l) 2.13 1.88 2.34"}}, "notes": ["On the clean face, the saddle's mode hardly changes the reacting Si–H distance, so it's mainly another motion, such as a turn, a slide or an approach to the slab.", "In RPBE the reactant lies above the free molecule at this structure, so barriers and rates from that state mean little there."], "doubts": ["The barrier to getting through the layer from the gas has no estimate here, and may be what limits this step.", "Some of these results are doubtful; see the notes after them."], "notes_on_the_results": {"doubts": ["On PET-MAD 8 of 40 starts of SiH3CH3* on the clean face broke up, so it may split as it lands. Its state is only the lowest that stayed whole."]}, "run_times": ["a search for a fragment's layers with the learned potential PET-MAD (144 atoms): 4,819 s on 16 vCPUs (AMD EPYC).", "anneals by molecular dynamics, and relaxations with a learned potential, and not DFT (124 atoms): 102 s on one shared H100.", "relaxations with a learned potential, and not DFT (124 atoms): 2 s on one shared H100.", "rev-vdW-DF2 relaxation of a slab in our DFT code, 4 runs (124 atoms): 164 to 393 s each on 16 vCPUs (AMD EPYC).", "rev-vdW-DF2 single point on a slab in our DFT code, with a search for lower electronic states, 3 runs (124 to 132 atoms): 37 to 531 s each on 16 vCPUs (AMD EPYC, Intel Xeon).", "a search for a fragment's poses with the learned potential PET-MAD (104 atoms): 305 s on 16 vCPUs (AMD EPYC).", "a search for a step's saddles with the learned potential PET-MAD, 2 runs (104 to 132 atoms): 1,426 to 2,454 s each on 16 vCPUs (AMD EPYC, Intel Xeon).", "a search for a fragment's poses among spectators with the learned potential PET-MAD (132 atoms): 925 s on 16 vCPUs (Intel Xeon).", "rev-vdW-DF2 search for a saddle and its ends in our DFT code, with the learned potential PET-MAD choosing the steps (132 atoms): 1,529 s on 16 vCPUs (Intel Xeon).", "r²SCAN+rVV10 single point on a slab in our DFT code, with a search for lower electronic states, 2 runs (124 to 132 atoms): 262 to 441 s each on 16 vCPUs (AMD EPYC, Intel Xeon).", "optB88-vdW single point on a slab in our DFT code, with a search for lower electronic states, 2 runs (124 to 132 atoms): 70 to 242 s each on 16 vCPUs (AMD EPYC, Intel Xeon).", "RPBE single point on a slab in our DFT code, with a search for lower electronic states, 2 runs (124 to 132 atoms): 47 to 53 s each on 16 vCPUs (AMD EPYC, Intel Xeon).", "rev-vdW-DF2 force constants of an adsorbate by finite differences in our DFT code, 2 runs (132 atoms): 547 to 790 s each on 16 vCPUs (AMD EPYC, Intel Xeon)."]}